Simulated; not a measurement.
{"material": "amorphous SiO₂/largely crystalline HfO₂ with an oxide layer of 50% Bi and 50% Ca", "family": "dipole layers between amorphous silica and largely crystalline hafnia", "design": {"dopant": "Ca", "codopant": "Bi", "share": 50}, "added_cations_1e14_per_cm2": {"Bi": 3.63, "Ca": 3.63}, "method": "Learned potentials made this structure. NEP89 quenched the two films, and PET-MAD relaxed them, and then, with every mass set to 25 u, melted the middle of the stack at 5000 K, held it at 3200 K for 4.5 ps, cooled it to 1400 K in 9 ps and then to 100 K, and relaxed it. r²SCAN at 500 eV (PAW, Γ point, dipole correction) then relaxed it for up to 12 steps, towards 0.12 eV/Å. Atoms tagged 0 stayed where the potentials put them, and those tagged 2 moved as one body. The undoped stacks' and crystalline oxides' values were calculated beforehand in the DFT code, with the same PAW files. A threshold shift is the vacuum step of a blank, which is the same stack with a layer of HfO₂, less this stack's.", "check_against_measurements": "This method missed its check: for six elements, differences between mean shifts were 0.32 V off, where 0.25 was allowed and predicting no change gives 0.44. That supports a large change's direction, and not its size. The other quantities are unchecked. No measured shift was compared for Bi. No measured shift was compared for Ca.", "limits": "There is no silicon channel, gate metal or fixed charge, and the layer was put at the interface by hand. The potentials have no explicit long-range electrostatics. PET-MAD's energies favour large dipoles more than r²SCAN's do, so it probably exaggerates differences between layers. The slab's free faces can set its gap. The melt's height is fixed by an assumed volume for each oxide, which the added thickness mostly repeats.", "note": "This is one small glass. Its step scatters from glass to glass by 0.6 to 1.2 V, depending on the layer, so only the mean of many is a prediction. A state's shares are as the DFT code divides it among the atoms, and another division would give other shares.", "zero_of_the_shifts": "The blank only adds HfO₂ to HfO₂, which should shift nothing, yet its vacuum step lies 0.26 ± 0.05 V from that of the stack with no layer, for an unknown cause. So the zero of these shifts is unsure by about that much, and those from the blank were mostly more negative than the measured ones.", "threshold_shift_of_all_cells_V": {"mean": -0.897, "standard_error": 0.081, "cells": 127, "mean_from_the_stack_with_no_layer": -0.626}, "r2SCAN": {"vacuum_step_hafnia_less_silica_eV": -0.815, "slab_gap_eV": 3.827, "highest_filled_state_shares": {"O": 0.88, "Si": 0.01, "Hf": 0.02, "Bi": 0.08, "Ca": 0.01}, "lowest_empty_state_shares": {"O": 0.45, "Si": 0.0, "Hf": 0.18, "Bi": 0.35, "Ca": 0.01}, "threshold_shift_V": -0.686, "largest_force_left_eV_per_angstrom": 0.182, "dopants": {"Bi": {"effective_coordination_number": 3.57, "oxygen_bond_angstrom": 2.196, "share_of_its_oxygens_on_Si": 0.36, "share_of_its_oxygens_on_Hf": 0.64}, "Ca": {"effective_coordination_number": 4.67, "oxygen_bond_angstrom": 2.344, "share_of_its_oxygens_on_Si": 0.56, "share_of_its_oxygens_on_Hf": 0.44}}, "Si_O_Si_bridges": 41, "oxygens_on_one_Si": 14, "O_O_bonds": 0}, "structure_from_the_learned_potentials": {"cell_angstrom": [10.5, 10.5, 29.0], "elements": "O Si O O O O Si O O O Si O O O Si O O Si O Si O Si O O O Si O Si Si O Si Si O O O O Si O O O O O Si O O O O O Si Si Si Si O O O O O O O O Si O O Si Si Si O O Si O Si O O Hf O Hf Hf Hf Hf O Hf O Hf Hf O O Hf O Hf O Hf O Hf O O Hf O O O Hf O Hf O O O O O O O O O O Hf O O O O O O O O O O O Hf Hf Hf O Hf O O Hf O O O O Hf O Hf O Hf O O O O Bi O Bi O Bi O Ca Ca Ca Ca O O O O Bi O O", "tags": "010100001001101001000101011101000010001111011110110101011011111010010011112211221221121212112222111112212221122121222111122212211112121112222121111111111111111111", "positions_angstrom": [[2.121, 7.28, 5.128], [5.881, 8.597, 9.82], [10.264, 1.556, 7.863], [6.248, 3.14, 13.113], [2.691, 8.242, 7.618], [8.355, 8.876, 6.683], [4.831, 10.38, 6.012], [0.05, 10.174, 5.902], [5.491, 1.09, 10.877], [6.27, 8.581, 8.251], [0.687, 0.964, 6.64], [3.561, 6.796, 16.154], [3.138, 0.93, 9.804], [10.127, 7.461, 5.499], [2.293, 5.874, 16.639], [0.096, 8.623, 7.915], [5.405, 4.219, 6.278], [5.107, 5.667, 10.084], [1.073, 3.748, 7.468], [0.381, 2.865, 8.622], [3.674, 9.359, 5.434], [9.025, 2.629, 10.755], [3.021, 3.514, 5.605], [6.91, 0.178, 12.92], [0.8, 4.905, 5.144], [6.972, 4.312, 12.272], [7.452, 5.45, 13.357], [5.112, 3.416, 14.239], [0.868, 6.426, 5.712], [5.965, 4.719, 11.068], [1.425, 3.586, 5.893], [3.498, 0.993, 8.235], [4.831, 1.484, 5.538], [4.603, 10.494, 7.604], [7.011, 9.437, 10.633], [6.742, 6.724, 6.521], [9.913, 8.779, 6.453], [4.023, 2.496, 7.837], [3.616, 0.106, 12.399], [1.39, 3.805, 9.772], [10.388, 2.066, 11.403], [8.345, 3.786, 11.627], [6.857, 8.356, 6.765], [3.538, 5.381, 10.264], [1.499, 5.528, 11.83], [9.454, 3.263, 9.334], [5.706, 7.13, 10.451], [1.055, 6.288, 7.331], [1.905, 5.294, 10.309], [9.029, 5.978, 13.62], [1.317, 7.613, 8.221], [0.298, 0.785, 12.337], [0.813, 2.128, 5.49], [0.73, 9.964, 11.622], [2.126, 0.716, 7.382], [1.951, 4.658, 15.624], [3.784, 2.583, 13.685], [6.137, 9.443, 5.769], [8.029, 1.363, 10.654], [1.432, 6.875, 9.688], [4.14, 0.217, 10.861], [3.104, 0.384, 14.958], [5.598, 2.964, 15.698], [5.452, 5.758, 6.891], [6.915, 0.435, 11.332], [3.242, 7.932, 6.1], [4.287, 6.706, 6.285], [4.44, 9.269, 10.219], [4.372, 2.923, 6.294], [5.309, 5.519, 8.498], [3.063, 1.14, 13.528], [8.949, 6.793, 15.053], [4.345, 10.124, 20.28], [9.868, 8.827, 19.68], [2.542, 3.337, 21.851], [4.292, 4.751, 22.337], [1.899, 0.917, 16.525], [9.527, 1.926, 19.773], [4.292, 9.998, 22.35], [6.046, 5.863, 22.056], [5.735, 8.749, 19.588], [9.54, 3.333, 21.855], [0.792, 4.749, 22.337], [2.529, 0.509, 19.596], [9.35, 8.237, 17.79], [2.541, 0.611, 22.054], [7.81, 9.659, 17.626], [4.29, 8.624, 23.822], [10.32, 8.156, 15.808], [7.788, 3.376, 23.809], [9.315, 0.989, 15.347], [1.049, 4.773, 20.232], [9.542, 2.082, 23.438], [2.541, 8.585, 21.866], [4.288, 3.379, 23.807], [0.793, 9.997, 22.35], [0.276, 10.231, 16.147], [7.834, 5.068, 20.221], [2.469, 10.078, 17.863], [2.519, 6.531, 19.94], [0.481, 2.226, 15.739], [7.794, 4.749, 22.34], [0.791, 6.183, 23.867], [0.94, 6.776, 16.786], [4.292, 0.94, 23.867], [6.039, 3.339, 21.853], [6.039, 8.586, 21.867], [0.674, 7.286, 19.684], [7.798, 8.934, 19.961], [0.792, 0.939, 23.868], [0.794, 3.378, 23.807], [9.628, 0.605, 13.451], [2.542, 7.33, 23.446], [3.875, 2.059, 20.053], [7.797, 6.183, 23.87], [9.542, 0.606, 22.059], [6.044, 0.611, 22.056], [6.373, 8.209, 17.748], [6.089, 3.081, 18.68], [1.08, 2.005, 20.003], [9.167, 3.145, 18.299], [9.543, 5.861, 22.052], [9.54, 8.582, 21.865], [4.292, 6.184, 23.866], [5.865, 1.58, 19.998], [7.79, 9.996, 22.352], [6.042, 2.087, 23.437], [1.142, 8.171, 14.34], [2.508, 3.49, 19.552], [0.924, 9.938, 20.299], [6.226, 0.113, 18.697], [2.543, 2.088, 23.436], [5.544, 8.091, 14.391], [2.54, 5.863, 22.051], [8.549, 2.949, 15.363], [4.174, 7.489, 19.556], [7.203, 2.965, 16.907], [7.792, 0.938, 23.872], [9.543, 7.329, 23.446], [0.792, 8.624, 23.822], [6.044, 7.332, 23.448], [3.942, 4.846, 20.255], [7.787, 8.623, 23.823], [7.375, 4.967, 17.214], [7.753, 1.609, 20.552], [10.186, 4.221, 16.027], [10.096, 4.765, 13.911], [6.164, 5.24, 19.033], [4.667, 4.973, 14.211], [7.491, 8.73, 13.589], [2.455, 2.221, 17.907], [3.277, 8.573, 14.768], [1.748, 4.076, 13.414], [9.695, 5.482, 19.072], [0.778, 7.789, 12.03], [1.568, 1.581, 13.127], [7.736, 0.979, 16.699], [8.431, 9.411, 15.473], [9.295, 7.04, 12.468], [5.653, 6.335, 15.595], [2.558, 5.313, 18.175], [9.375, 0.18, 18.767]]}, "structure_after_r2SCAN": {"cell_angstrom": [10.5, 10.5, 29.0], "elements": "O Si O O O O Si O O O Si O O O Si O O Si O Si O Si O O O Si O Si Si O Si Si O O O O Si O O O O O Si O O O O O Si Si Si Si O O O O O O O O Si O O Si Si Si O O Si O Si O O Hf O Hf Hf Hf Hf O Hf O Hf Hf O O Hf O Hf O Hf O Hf O O Hf O O O Hf O Hf O O O O O O O O O O Hf O O O O O O O O O O O Hf Hf Hf O Hf O O Hf O O O O Hf O Hf O Hf O O O O Bi O Bi O Bi O Ca Ca Ca Ca O O O O Bi O O", "tags": "010100001001101001000101011101000010001111011110110101011011111010010011112211221221121212112222111112212221122121222111122212211112121112222121111111111111111111", "positions_angstrom": [[2.121, 7.28, 5.128], [5.848, 8.492, 9.804], [10.264, 1.556, 7.863], [6.09, 2.894, 12.986], [2.691, 8.242, 7.618], [8.355, 8.876, 6.683], [4.831, 10.38, 6.012], [0.05, 10.174, 5.902], [5.446, 0.886, 11.022], [6.27, 8.581, 8.251], [0.687, 0.964, 6.64], [3.388, 6.173, 16.236], [3.172, 0.893, 9.804], [10.127, 7.461, 5.499], [1.944, 5.454, 16.532], [0.096, 8.623, 7.915], [5.405, 4.219, 6.278], [5.052, 5.585, 10.071], [1.073, 3.748, 7.468], [0.381, 2.865, 8.622], [3.674, 9.359, 5.434], [8.94, 2.454, 10.584], [3.021, 3.514, 5.605], [7.041, -0.02, 12.997], [0.8, 4.905, 5.144], [6.843, 4.051, 12.161], [7.303, 5.22, 13.211], [4.879, 3.135, 14.059], [0.868, 6.426, 5.712], [5.882, 4.542, 10.96], [1.425, 3.586, 5.893], [3.498, 0.993, 8.235], [4.831, 1.484, 5.538], [4.603, 10.494, 7.604], [6.955, 9.279, 10.704], [6.742, 6.724, 6.521], [9.913, 8.779, 6.453], [4.023, 2.496, 7.837], [3.53, -0.231, 12.343], [1.336, 3.778, 9.785], [10.331, 1.788, 11.058], [8.227, 3.527, 11.539], [6.857, 8.356, 6.765], [3.482, 5.337, 10.239], [1.419, 5.489, 11.814], [9.391, 3.257, 9.254], [5.692, 7.03, 10.475], [1.055, 6.288, 7.331], [1.85, 5.286, 10.296], [8.902, 5.638, 13.519], [1.317, 7.613, 8.221], [0.292, 0.492, 11.966], [0.813, 2.128, 5.49], [0.846, 9.736, 11.208], [2.126, 0.716, 7.382], [1.538, 4.397, 15.376], [3.638, 2.209, 13.526], [6.137, 9.443, 5.769], [7.92, 1.192, 10.545], [1.403, 6.841, 9.672], [4.082, 0.048, 10.848], [2.697, 0.088, 14.843], [5.294, 2.728, 15.546], [5.452, 5.758, 6.891], [6.907, 0.285, 11.395], [3.242, 7.932, 6.1], [4.287, 6.706, 6.285], [4.398, 9.152, 10.107], [4.372, 2.923, 6.294], [5.309, 5.519, 8.498], [2.867, 0.795, 13.408], [8.9, 6.164, 15.057], [3.725, 9.249, 20.036], [9.157, 7.922, 19.412], [1.863, 2.35, 21.615], [3.613, 3.764, 22.101], [1.236, 0.548, 16.203], [8.882, 1.072, 19.629], [3.613, 9.012, 22.114], [5.368, 4.876, 21.82], [5.128, 7.916, 19.249], [8.862, 2.346, 21.619], [0.113, 3.762, 22.101], [1.888, -0.462, 19.406], [8.782, 7.629, 17.453], [1.863, -0.376, 21.818], [7.256, 9.066, 17.258], [3.612, 7.638, 23.586], [10.01, 7.783, 15.649], [7.109, 2.389, 23.573], [8.734, 0.478, 14.767], [0.36, 3.842, 19.994], [8.864, 1.096, 23.203], [1.862, 7.598, 21.631], [3.61, 2.392, 23.572], [0.114, 9.01, 22.114], [-0.462, 9.921, 16.008], [7.14, 4.049, 20.055], [1.97, 9.61, 17.484], [1.843, 5.725, 19.78], [0.016, 1.746, 15.083], [7.115, 3.762, 22.104], [0.113, 5.196, 23.632], [0.88, 6.677, 16.652], [3.614, -0.047, 23.631], [5.36, 2.352, 21.617], [5.361, 7.6, 21.631], [-0.07, 6.36, 19.456], [7.112, 7.946, 19.761], [0.114, -0.048, 23.632], [0.116, 2.391, 23.571], [9.632, 0.127, 13.031], [1.864, 6.343, 23.21], [3.161, 1.162, 19.552], [7.119, 5.196, 23.634], [8.863, -0.381, 21.823], [5.365, -0.376, 21.82], [5.769, 7.544, 17.357], [5.509, 2.255, 18.416], [0.491, 1.049, 19.577], [8.578, 2.27, 18.137], [8.864, 4.874, 21.816], [8.861, 7.596, 21.629], [3.613, 5.197, 23.63], [5.214, 0.771, 19.748], [7.112, 9.01, 22.116], [5.364, 1.1, 23.201], [0.954, 8.066, 14.344], [1.822, 2.668, 19.204], [0.253, 8.985, 20.04], [5.657, -0.682, 18.451], [1.864, 1.101, 23.2], [5.152, 7.755, 14.463], [1.862, 4.876, 21.816], [8.1, 2.42, 15.128], [3.505, 6.693, 19.333], [6.87, 2.354, 16.752], [7.114, -0.049, 23.636], [8.865, 6.342, 23.21], [0.114, 7.638, 23.586], [5.365, 6.345, 23.212], [3.274, 3.958, 20.01], [7.109, 7.636, 23.587], [7.03, 4.334, 17.282], [7.079, 0.753, 20.349], [9.89, 3.68, 15.675], [9.879, 4.324, 13.613], [5.505, 4.377, 18.873], [4.346, 4.651, 13.959], [6.963, 8.223, 13.303], [1.609, 2.06, 17.326], [2.946, 8.286, 15.431], [1.72, 3.831, 13.204], [8.949, 4.522, 18.862], [0.691, 7.703, 12.087], [1.482, 1.328, 12.794], [7.192, 0.344, 16.325], [8.025, 8.794, 15.053], [9.156, 6.896, 12.574], [5.395, 5.914, 15.523], [1.902, 4.703, 17.992], [8.622, -0.65, 18.638]]}, "run_times": ["melt and quench of 2 cells with the learned potential PET-MAD, 64 runs (162 atoms): 3,067 to 6,773 s each on 4 vCPUs (AMD EPYC, Intel Xeon).", "r²SCAN relaxation, 128 runs (162 atoms): 112 to 903 s each on 16 vCPUs (AMD EPYC, Intel Xeon).", "HSE06 single point, 4 runs (162 atoms): 463 to 796 s each on 16 vCPUs (AMD EPYC)."]}